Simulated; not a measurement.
{"formula": "Ni8PdS8", "space_group": "Fm-3m", "property": "optical response and colour of a metal", "method": {"name": "r²SCAN", "program": "dft", "known_error": "In our tests on 21 metals, its reflectance near 633 nm missed the measured one by 4 percentage points in the median, but by 19 to 28 in copper, TiN and AuAl₂, and in an earlier test by 38 in VN."}, "notes": ["The spectrum is that of independent particles, without local fields or spin–orbit coupling. The free electrons' damping isn't calculated, but taken as 0.1 eV. The transitions between bands are smeared by 0.1 eV, and their lifetimes, which would smooth peaks and dips, are left out.", "A reflectance is a flat surface's at normal incidence, and the colour is that of its mirror reflection in daylight. They and ε are means over polarisations. The film is free-standing and has that mean ε, and the sunlight is AM1.5G. The sphere is far smaller than the wavelength, and a value for a range is a mean over photon energy. The dip is the lowest clear local minimum from 390 to 750 nm, and its place is only rough.", "The lowest plasmon is taken as the first energy at which ε₁ rises through zero with an ε₂ under 2, or under 5 if that zero is sharp. The strongest peak of energy loss can lie far higher."], "values": {"unscreened_plasma_energy_of_free_electrons_eV": 3.43, "lowest_plasmon_eV": 4.02, "interband_onset_eV": null, "width_of_clear_window_above_plasmon_eV": 0.35, "reflectance_percent": {"450 nm": 58, "550 nm": 57, "633 nm": 47, "650 nm": 47}, "permittivity_at_633_nm": {"ε1": 0.38, "ε2": 14}, "dip_in_reflectance": {"wavelength_nm": 650, "reflectance_percent": 47}, "interband_ε2": {"0.5 eV": 82, "0.75 eV": 24, "1 eV": 10, "1.25 eV": 11, "1.5 eV": 14, "2 eV": 15, "3 eV": 4.2, "5 eV": 5.2}, "colour_CIELAB": {"L*": 80, "a*": -8, "b*": -3, "C*": 8}, "sunlight_absorbed_by_an_opaque_piece_percent": 40, "daylight_through_a_10_nm_film_percent": 28, "absorption_of_a_small_sphere_in_water_um2_per_um3": {"400 to 700 nm": 31, "700 to 1350 nm": 9.4}, "mean_interband_ε2_from_800_to_2500_nm": 21}, "structure": {"cell": {"a": 10.12}, "sites": [["Ni", "32f", 0.3719, 0.3719, 0.3719], ["Pd", "4a", 0, 0, 0], ["S", "8c", 0.25, 0.25, 0.25], ["S", "24e", 0.2515, 0, 0]], "relaxed_in": "r²SCAN", "starting_structure": "a calculated one from the Open Quantum Materials Database"}, "ground_state": {"method": "r²SCAN", "program": "dft", "energy_above_hull_meV_per_atom": 23, "magnetic_order": "none"}, "notes_on_the_results": {"notes": ["The mean ε₁ first rises through zero at 1.91 eV, but with an ε₂ of 13 that is too damped to count as a plasmon. The lowest zero that is sharp, or has little loss, is the plasmon at 4.02 eV.", "Up to 8 eV, the mean ε₂ of the transitions between bands has local peaks of 17 at 2.2 eV, 5.7 at 3.4 eV and 6.6 at 5.2 eV. It is already over 1 at 0.3 eV, the lowest energy that is looked at, so no onset is given. But it falls under 1 higher up. Counting only energies below 5 eV, it stays there longest from 3.98 eV, and that stretch ends at 4.37 eV. It stays under 1 from the plasmon up to 4.37 eV, which is a clear window of 0.35 eV.", "Between 0.5 and 5 eV, a small sphere of it in water absorbs with its most prominent peak at 3.72 eV, where its cross-section for each volume is 137 μm² per μm³ and ε is −2.5 + 2.4i. The sphere's plasmon needs ε₁ near −3.5 and a small ε₂."]}, "run_times": {"this_property": ["r²SCAN single point with independent-particle optics (17 atoms, 6×6×6 k-mesh, 231 bands, k·p interpolation between the k-points): 93 s on 4 vCPUs (AMD EPYC)."]}}